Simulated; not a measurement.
{"film": "amorphous InGaZnO₄ of low density (5.53 g/cm³)", "defect": "none", "method": "Plane-wave PAW DFT in VASP 6.6.1, with the potentials In_d, Ga_d_GW, Zn, O and H, at 450 eV, in a periodic amorphous cell of about 72 metal atoms, made self-consistent at the one k-point (¼, ¼, ¼). Each run begins with a rough one in PBEsol, which in a charged cell gives a BRMIX warning, as it starts from neutral atoms. Every run is a single point at a structure that r²SCAN relaxed in our DFT code, in a cell that a learned potential had quenched. r²SCAN and LAK are meta-GGAs, and HSE06 is a screened hybrid. A shift is a core electron's binding energy, as XPS sees it, less its element's mean in the perfect cell. An initial-state shift has no hole, and is that of the depth of r²SCAN's 1s level, for the metals too. A shift with the hole comes from the cost in total energy of taking an electron from one atom's O 1s, In 3d, Ga 2p or Zn 2p shell and out of the cell, while the valence electrons relax, without spin, and the atoms and the other core electrons are held. That cost less the 1s level's depth is set against its mean over eight O, or two atoms of that metal, drawn at random from the perfect cell, and the difference is added to the initial-state shift. So a cell's drawn atoms of one element have the same mean shift in every method, and the methods' agreement on the metals is partly by construction. The crystals were relaxed in r²SCAN in VASP, and then run likewise. In, Ga and Zn count as bonded to O within 2.65, 2.35 and 2.5 Å, and to H within 2.45, 2.2 and 2.25, and H to O within 1.3.", "film's_making": "The film is modelled by 8 cubic, periodic and stoichiometric cells of 168 atoms, with no surface and no hydrogen of their own. A learned potential cooled each from a melt, at 10 K/ps from 1,900 to 700 K, in a swollen box that it then released, which left it less dense, with wider voids. r²SCAN relaxed the cells to zero pressure, though a cube keeps a shear stress of about 1 GPa, and aged them: it put a vacancy (neutral, and +2) or a proton at each O, or a hydride beside each metal atom, relaxed, undid that and relaxed again, and kept any form that was over 0.04 eV lower with no O–O or metal–metal bond. A wider search can still find lower ones. A sputtered or ALD film isn't made so, and its structure may differ.", "known_errors": "An initial-state shift can have the wrong sign beside a defect: in our first 450 or so defects, r²SCAN's hole added 0.4 to 1.0 eV at a hydroxyl, and took 0.3 to 1.0 eV from a metal with trapped electrons, 0.2 ± 0.1 from a hydride's metal and 0.1 ± 0.2 from an O beside a vacancy. Beside a charged defect that was alone, with no free carriers, the shifts would be roughly 0.2 eV higher for each positive charge and lower for each negative one, which can be 100% of them, and that isn't added. The few drawn atoms leave the zero of the shifts with a hole unsure by about 0.04 eV, or 8% of a shift of 0.5 eV. In five defects' cells, a cutoff of 600 eV or four k-points moved r²SCAN's shifts by at most 0.01 eV, or 2% of their mean size. Between gases, such shifts were within about 5% of those of PySCF with all electrons, though each metal had only two or three gases. No larger cell was tried, and no second code has repeated a film.", "lab_check": "Against hydroxyls' measured O 1s shifts in eight crystalline hydroxides and oxyhydroxides, r²SCAN's were 14% (0.16 eV) off on average, mostly too small, which passes our bar of 25%. LAK's and HSE06's were 12% off. In amorphous InGaZnO₄, ZnGa₂O₄ and ZnAl₂O₄, seven separations of O 1s from a metal's line, less the same in that metal's own oxide, were 92% (0.23 eV) off in r²SCAN, which misses that bar, though the sources themselves scatter by 0.1 to 0.3 eV. The shifts of metal–metal bonds in GaSe and InSe had the right sign and were 33% too small, but are too few for a test. No shift at a vacancy or a hydride was checked.", "series": "XPS shifts: perfect cells of amorphous InGaZnO₄ of low density (5.53 g/cm³)", "cell": {"name": "cell 1", "atoms": "In24 Ga24 Zn24 O96", "side_Å": 13.11, "film's_density_g/cm³": 5.53}, "atoms": [{"line": "In 3d of atom 6", "neighbours": "O at 2.09, 2.10, 2.20, 2.20, 2.20 and 2.49 Å; nearest metal Ga at 3.12 Å", "initial-state_shift_in_r²SCAN_eV": -0.14, "shift_with_the_hole_eV": {"r²SCAN": -0.13, "LAK": -0.11, "HSE06": -0.15}}, {"line": "In 3d of atom 20", "neighbours": "O at 2.09, 2.09, 2.12, 2.13 and 2.29 Å; nearest metal Zn at 3.00 Å", "initial-state_shift_in_r²SCAN_eV": 0.18, "shift_with_the_hole_eV": {"r²SCAN": 0.17, "LAK": 0.15, "HSE06": 0.19}}, {"line": "Ga 2p of atom 24", "neighbours": "O at 1.82, 1.84, 1.84 and 1.88 Å; nearest metal In at 2.93 Å", "initial-state_shift_in_r²SCAN_eV": -0.02, "shift_with_the_hole_eV": {"r²SCAN": 0.0, "LAK": 0.0, "HSE06": 0.02}}, {"line": "Ga 2p of atom 37", "neighbours": "O at 1.81, 1.83, 1.84 and 1.86 Å; nearest metal Zn at 3.03 Å", "initial-state_shift_in_r²SCAN_eV": -0.69, "shift_with_the_hole_eV": {"r²SCAN": -0.7, "LAK": -0.71, "HSE06": -0.73}}, {"line": "Zn 2p of atom 53", "neighbours": "O at 1.91, 1.92, 1.96 and 1.97 Å; nearest metal Ga at 2.83 Å", "initial-state_shift_in_r²SCAN_eV": -0.21, "shift_with_the_hole_eV": {"r²SCAN": -0.28, "LAK": -0.32, "HSE06": -0.28}}, {"line": "Zn 2p of atom 71", "neighbours": "O at 1.91, 2.02, 2.06, 2.19 and 2.41 Å; nearest metal Ga at 2.79 Å", "initial-state_shift_in_r²SCAN_eV": 0.11, "shift_with_the_hole_eV": {"r²SCAN": 0.18, "LAK": 0.22, "HSE06": 0.18}}, {"line": "O 1s of atom 72", "neighbours_(and_how_many_O_each_metal_has)": "Ga at 1.86 Å (4 O), In at 2.20 Å (6 O), In at 2.22 Å (5 O), In at 2.29 Å (5 O)", "initial-state_shift_in_r²SCAN_eV": 0.32, "shift_with_the_hole_eV": {"r²SCAN": 0.39, "LAK": 0.4, "HSE06": 0.44}}, {"line": "O 1s of atom 90", "neighbours_(and_how_many_O_each_metal_has)": "Ga at 1.80 Å (4 O), Zn at 2.06 Å (4 O), In at 2.17 Å (6 O)", "initial-state_shift_in_r²SCAN_eV": -0.13, "shift_with_the_hole_eV": {"r²SCAN": 0.0, "LAK": 0.01, "HSE06": 0.01}}, {"line": "O 1s of atom 95", "neighbours_(and_how_many_O_each_metal_has)": "Zn at 1.98 Å (4 O), In at 2.11 Å (6 O), In at 2.13 Å (6 O), Zn at 2.19 Å (5 O)", "initial-state_shift_in_r²SCAN_eV": -0.47, "shift_with_the_hole_eV": {"r²SCAN": -0.46, "LAK": -0.46, "HSE06": -0.47}}, {"line": "O 1s of atom 108", "neighbours_(and_how_many_O_each_metal_has)": "In at 2.08 Å (5 O), In at 2.12 Å (5 O), In at 2.33 Å (6 O), In at 2.34 Å (6 O)", "initial-state_shift_in_r²SCAN_eV": 0.16, "shift_with_the_hole_eV": {"r²SCAN": 0.02, "LAK": 0.03, "HSE06": 0.05}}, {"line": "O 1s of atom 116", "neighbours_(and_how_many_O_each_metal_has)": "Zn at 1.93 Å (4 O), Zn at 2.01 Å (4 O), In at 2.17 Å (5 O), In at 2.43 Å (5 O)", "initial-state_shift_in_r²SCAN_eV": 0.18, "shift_with_the_hole_eV": {"r²SCAN": 0.06, "LAK": 0.07, "HSE06": 0.04}}, {"line": "O 1s of atom 117", "neighbours_(and_how_many_O_each_metal_has)": "Zn at 1.91 Å (4 O), Zn at 2.04 Å (5 O), Zn at 2.06 Å (4 O), In at 2.14 Å (6 O)", "initial-state_shift_in_r²SCAN_eV": 0.22, "shift_with_the_hole_eV": {"r²SCAN": 0.18, "LAK": 0.17, "HSE06": 0.16}}, {"line": "O 1s of atom 126", "neighbours_(and_how_many_O_each_metal_has)": "Zn at 1.90 Å (4 O), Ga at 1.95 Å (5 O), Zn at 1.98 Å (4 O), In at 2.32 Å (6 O)", "initial-state_shift_in_r²SCAN_eV": 0.27, "shift_with_the_hole_eV": {"r²SCAN": 0.38, "LAK": 0.37, "HSE06": 0.38}}, {"line": "O 1s of atom 162", "neighbours_(and_how_many_O_each_metal_has)": "Zn at 1.91 Å (4 O), Zn at 2.04 Å (4 O), In at 2.18 Å (6 O), In at 2.25 Å (5 O)", "initial-state_shift_in_r²SCAN_eV": -0.31, "shift_with_the_hole_eV": {"r²SCAN": -0.33, "LAK": -0.34, "HSE06": -0.35}}], "initial-state_shifts_of_all_its_atoms_in_r²SCAN_eV": {"In": {"atoms": 24, "standard_deviation": 0.29, "least": -0.53, "most": 0.89, "mean_by_neighbours,_where_three_or_more_have_them": {"the 11 with 5 O": 0.04, "the 13 with 6 O": -0.03}}, "Ga": {"atoms": 24, "standard_deviation": 0.26, "least": -0.69, "most": 0.45, "mean_by_neighbours,_where_three_or_more_have_them": {"the 20 with 4 O": -0.02, "the 4 with 5 O": 0.1}}, "Zn": {"atoms": 24, "standard_deviation": 0.25, "least": -0.46, "most": 0.42, "mean_by_neighbours,_where_three_or_more_have_them": {"the 20 with 4 O": 0.03, "the 4 with 5 O": -0.17}}, "O": {"atoms": 96, "standard_deviation": 0.38, "least": -0.75, "most": 1.17, "mean_by_neighbours,_where_three_or_more_have_them": {"the 8 with Ga2Zn": 0.22, "the 3 with Ga3": 0.34, "the 6 with In2Ga": 0.11, "the 6 with In2GaZn": 0.03, "the 3 with In2Zn": -0.49, "the 9 with In2Zn2": -0.15, "the 3 with In3Ga": 0.0, "the 7 with In3Zn": -0.04, "the 10 with InGa2": 0.04, "the 5 with InGa2Zn": 0.43, "the 17 with InGaZn": -0.31, "the 7 with InGaZn2": 0.12, "the 4 with InZn3": 0.21}}}, "mean_binding_energy_of_O_1s_less_a_metal_line's,_less_the_same_in_its_crystalline_oxide_eV": {"In 3d, against In₂O₃": {"r²SCAN": 0.02, "LAK": 0.02, "HSE06": -0.03}, "Ga 2p, against β-Ga₂O₃": {"r²SCAN": -0.39, "LAK": -0.34, "HSE06": -0.38}, "Zn 2p, against ZnO": {"r²SCAN": -0.45, "LAK": -0.43, "HSE06": -0.4}}, "mean_seconds_for_one_hole_on_16_vCPUs,_with_the_last_two_starting_from_r²SCAN's_orbitals": {"the start in PBEsol": 300, "r²SCAN": 474, "LAK": 521, "HSE06": 2894}, "run_times": ["r²SCAN ground state, with core levels and field gradients, in VASP (168 atoms): 1,008 s on 16 vCPUs (AMD EPYC).", "single points with a core hole in r²SCAN, then LAK, then HSE06, in VASP, 14 runs (168 atoms): 2,933 to 5,296 s each on 16 vCPUs (AMD EPYC, Intel Xeon).", "LAK ground state, with core levels and field gradients, in VASP (168 atoms): 863 s on 16 vCPUs (AMD EPYC).", "HSE06 ground state, with core levels and field gradients, in VASP (168 atoms): 3,042 s on 16 vCPUs (Intel Xeon)."]}